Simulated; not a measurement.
{"formula": "Bi(HSeO3)(SeO3)", "space_group": "Cc", "property": "point defect", "of": {"defect": "Cl on O's site", "site": ["O", "4a", 0.2435, 0.2313, 0.1299]}, "method": {"name": "r²SCAN+rVV10 supercell at one k-point, searched from several starting structures in PBEsol, relaxed in VASP, given its energies by single points in our DFT code, corrected for its size, and set against HSE06's band edges", "program": "VASP 6.6.1 for the supercells' structures, with our DFT code for their energies, our DFT code for the band edges and the permittivity, and pydefect 0.10.1 for the correction", "known_error": "Twenty donors' levels were 0.15 eV from measured ones on average, but the seven deeper than 0.1 eV were 0.4 off and the worst 1.4; formation energies were 0.5 eV off for Schottky and Frenkel pairs, nearly all in halides, and a like calculation of neutral oxygen vacancies was 0.8 eV off. All those tests but the oxygen vacancies' had VASP's energies for the supercells, and not our DFT code's. The cells weren't relaxed again in our DFT code, which would usually change the energies only slightly. A capture's relaxation and emission peak are more sensitive to that."}, "notes": ["The remaining notes are on the crystal's structure and ground state.", "Without spin–orbit coupling, a wide gap in r²SCAN+rVV10 of an oxide of Bi is typically within about 10% of the measured edge of absorption.", "With spin–orbit coupling a gap in r²SCAN+rVV10 is usually too narrow, so it needn't be nearer the real one than the gap without."], "caution": "Some of these results are doubtful; see the notes after them.", "structure": {"cell": {"a": 5.483, "b": 7.547, "c": 13.939, "beta": 89.24}, "sites": [["Bi", "4a", 0, 0.1936, 0], ["H", "4a", -0.0843, 0.1082, 0.7994], ["Se", "4a", 0.456, 0.0667, 0.1404], ["Se", "4a", 0.478, 0.3081, 0.822], ["O", "4a", 0.2599, 0.2468, 0.3576], ["O", "4a", 0.2215, 0.3257, 0.6235], ["O", "4a", 0.3267, 0.3543, 0.9256], ["O", "4a", 0.2435, 0.2313, 0.1299], ["O", "4a", 0.4093, -0.0261, 0.0276], ["O", "4a", 0.5592, 0.5278, 0.789]], "relaxed_in": "r²SCAN+rVV10", "starting_structure": "a calculated one from the Materials Project"}, "values": {"host_band_gap_eV": 4.88, "stable_charges": [1, 0, -1], "transition_levels": [{"charges": "+1/0", "above_valence_band_eV": 2.32, "below_conduction_band_eV": 2.56}, {"charges": "0/-1", "above_valence_band_eV": 2.51, "below_conduction_band_eV": 2.37}], "formation_energy_with_fermi_level_at_valence_band_top_eV": {"+1": -0.69, "0": 1.63, "-1": 4.14}, "formation_energy_with_fermi_level_in_mid_gap_eV": 1.63, "growth_for_these_energies": {"favours_the_defect": "most", "chemical_potentials_from_elements_at_0_K_eV": {"Cl": -1.2, "O": -1.15}, "in_equilibrium_with": ["the phases into which the crystal would decompose, in its place", "Cl₂ gas at 1000 K and 1 bar", "elemental Se", "solid Bi₂(SeO₃)₃ from the Materials Project", "solid Bi(HSeO₃)(SeO₃)·2H₂O (structure by analogy)"]}, "unpaired_electrons": {"+1": 0, "0": 1, "-1": 0}, "capture_of_a_carrier": {"charge_before": -1, "captures": "hole", "zero_phonon_line_eV": 2.51, "relaxation_energy_eV": 1.22, "mean_phonon_energy_meV": 42, "huang_rhys_factor": null, "classical_barrier_to_nonradiative_capture_eV": 0.34, "emission_peak_if_radiative_eV": 1.29, "emission_width_at_300_K_eV": 0.65}}, "ground_state": {"method": "r²SCAN+rVV10", "program": "our DFT code", "energy_above_hull_meV_per_atom": 27, "magnetic_order": "none"}, "notes_on_the_results": {"notes": ["Charges from +1 to −1 were calculated, in a supercell of 120 atoms whose images lie 11.0 Å apart. There, at one k-point, VASP relaxed ten defect structures with PBEsol, and then, with r²SCAN+rVV10, the best at each charge that the defect held. A relaxation stops, often at its first step in the second functional, once it is predicted to gain under 4 meV more in the first or 8 meV in the second, and that gain is counted. One that runs out of steps may have up to 50 meV left. The size correction (after Kumagai and Oba) uses a static permittivity of 8.6 to 18.9 by axis. Of three sites it is on the one that is lowest at a charge of +1, by 0.12 and 0.30 eV in PBEsol. Its other charges were started only there, and on another site its levels may differ. Of the six sites that O has, only three were calculated.", "Aligned by the mean electrostatic potential, HSE06's valence-band top lies 0.50 eV below r²SCAN+rVV10's, and its conduction-band bottom 0.38 eV above r²SCAN+rVV10's, whose gap is 4.00 eV with the supercell's settings. These values leave out spin–orbit coupling, which narrows the ground state's gap by 0.75 eV. Unless it is said below, a deep level stays put while those edges move, so its depth changes by that edge's shift.", "The formation energies and levels are from single points in our DFT code with r²SCAN+rVV10, at the same k-point, on the structures that VASP relaxed: the perfect cell's and the defect's at charges of +1, 0 and −1. The elements' energies are our DFT code's too, as the chemical potentials are. The structures, the spins, the orbitals that decide which states count and the relaxation that follows a capture are VASP's. So are r²SCAN's own gap and band edges above, and the energy by which the perfect crystal traps a carrier, which therefore compares only roughly with the energies here.", "At a charge of +1, it has 1 Se at 2.40 Å, 1 H at 2.63 Å and 1 Bi at 2.85 Å, where O had 1 Se at 1.71 Å and 1 Bi at 2.28 Å, and lies 0.5 Å off the site. At a charge of 0, with one unpaired electron and 57% of the atoms' spin on one Se, it has 1 H at 2.69 Å, 2 Bi at 2.73 to 3.27 Å, 4 Se at 2.81 to 3.76 Å and 5 O at 3.03 to 3.20 Å, where O had 3 Se at 1.71 to 3.05 Å, 1 Bi at 2.28 Å, 3 O at 2.66 to 3.02 Å and 1 H at 2.83 Å, and lies 1.0 Å off the site, and 2 O atoms have moved 0.6 to 0.8 Å away from the defect's site. At a charge of −1, it has 1 H at 2.58 Å, 2 Bi at 2.74 to 3.35 Å, 4 Se at 2.83 to 3.63 Å and 4 O at 3.04 to 3.14 Å, where O had 3 Se at 1.71 to 3.05 Å, 1 Bi at 2.28 Å and 3 O at 2.57 to 3.02 Å, and lies 1.1 Å off the site, and 2 O atoms have moved 0.9 Å off their sites.", "These energies put the crystal 27 meV per atom above its competing phases, which is within the functional's error, so the chemical potentials are those at which those phases coexist.", "At a charge of −1 the defect can capture a hole from the valence-band top, which frees 2.51 eV. The atoms then move, by 11.5 amu^½ Å in mass-weighted distance, and give 1.22 eV to phonons, so the emission peaks at 1.29 eV. Of that relaxation, 0.26 eV is the correction for the cell's size, mostly for the ions' polarisation beyond it. The motion and its forces are only those within the cell. By the forces that set off that motion, the phonons' mean energy is 42 meV, and so the Huang–Rhys factor is 29. That makes the band 0.53 eV wide at half its height in the cold, and 0.65 eV at 300 K. The two states' parabolas cross 0.34 eV up, which is the classical barrier to capture without light. Any error in HSE06's gap passes into these energies. Stiff modes rule the phonons' mean energy, and far softer ones the atoms' motion, so that Huang–Rhys factor can't be trusted. The hole is taken from its band's edge, though by this method it first traps itself in this crystal, by 0.57 eV, which would lower the zero-phonon line by as much. In our tests in GaN, this method's emission peaks were 0.15 to 0.9 eV too low.", "Cl₂, H₂ and O₂ are taken as no richer than at 1000 K and 1 bar, and all else is at 0 K. With the Fermi level less than 0.69 eV above the valence-band top, or less than 0.74 eV below the conduction-band bottom, its energy is below zero, so it would form until it had pushed the Fermi level back.", "The charge 0 is stable by only 0.10 eV, which is within this method's error, so it may not be stable at all. Only the nearest neighbours are listed, so longer bonds may be left out. In such a compound of Bi, HSE06's gap may be too wide as well as too narrow, and the levels' depths err with it. The edges' error also passes into the formation energies of charged states, and of those with a shallow or localised carrier.", "The remaining notes are on the crystal's structure and ground state.", "The crystal's relaxation moved far from the starting structure."]}, "run_times": {"this_property": ["Our DFT code, r²SCAN single point (20 atoms, 30 k-points): 12 s on 4 vCPUs (Intel Xeon).", "Our DFT code, r²SCAN single point (20 atoms, 144 k-points): 11 s on 16 vCPUs (Intel Xeon).", "Our DFT code, r²SCAN single point with band energies, 2 runs (20 atoms, 30 k-points): 17 s (bands at 45 k-points) and 68 s (bands at 79 k-points) on 16 vCPUs (Intel Xeon).", "Our DFT code, r²SCAN single point with band energies, 2 runs (20 atoms): 22 s (30 k-points, bands at 15 k-points) and 26 s (72 k-points, bands at 4 k-points) on 4 vCPUs (Intel Xeon).", "Our DFT code, HSE06 single point with band energies (20 atoms, 30 k-points, bands at 4 k-points): 14 min on 16 vCPUs (Intel Xeon).", "Our DFT code, r²SCAN DFPT Γ-point phonons, permittivity and Born charges with their ground state (20 atoms, 30 k-points, 144-point k-mesh for the field's response in a reduced basis): 16 min on 16 vCPUs (Intel Xeon).", "pydefect, finite-size charge corrections, 10 runs: 2 to 4 s each on 4 vCPUs (Intel Xeon), summing to 25 s.", "Our DFT code, r²SCAN+rVV10 single point, 4 runs (120 atoms, 1 k-point): from 1.9 min to 5.3 min (spin-polarised) on 16 vCPUs (Intel Xeon), summing to 12 min.", "Our DFT code, r²SCAN+rVV10 single point with band energies (20 atoms, 72 k-points, bands at 4 k-points): 83 s on 4 vCPUs (Intel Xeon).", "Its runs, timed or not, include those on the perfect crystal, and any on an element, but not those behind its hull of competing phases."]}}